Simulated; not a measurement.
{"formula": "LaNiPt4", "space_group": "P6/mmm", "property": "relaxed structure and formation energy", "method": {"name": "r²SCAN", "program": "dft", "known_error": "On magnetic metals in our tests, it missed measured formation enthalpies by 0.08 eV per atom and volumes by 2% on average. Its competing phases and elements may have used any of our builds. Put on one zero, their energies agreed within 0.13 meV per atom in nine of ten, but about one magnetic run in fifty ended in another state."}, "notes": ["A learned potential took the relaxation's first steps, and DFT finished it. No distortion of lower symmetry was looked for, except any that an order of spins or orbitals brings, so the crystal may be unstable against one.", "The hull is built from a list of measured and predicted phases of these elements, in the same method. Most of those were relaxed by a learned potential and then loosely by DFT, which in a few left the potential's cell as it was.", "In our tests the cohesive energies of 22 transition metals missed by 0.4 eV per atom on average, and a compound carries its elements' errors in proportion.", "The states at the Fermi level are averaged over about 0.1 eV.", "A label such as La1 counts that element's sites, in the structure's order.", "The formation energy is relative to double hcp La, ferromagnetic fcc Ni and fcc Pt.", "Our list of phases has no other structure of this formula, so none was compared."], "caution": "Some of these results are doubtful; see the notes after them.", "values": {"formation_energy_eV_per_atom": -0.775, "energy_above_hull_meV_per_atom": 0, "cohesive_energy_eV_per_atom": 5.99, "band_gap_eV": 0.0, "states_at_fermi_level_per_eV_per_atom": 0.66, "unenhanced_sommerfeld_coefficient_mJ_per_K2_per_mol_of_atoms": 1.55, "density_g_per_cm3": 15.25, "volume_Å3_per_atom": 17.75, "magnetic_order": "ferromagnetic", "kind_of_order_is_decided_in_this_method": false, "net_moment_μB_per_formula_unit": 0.49, "dimensions_of_bonding": 3, "is_polar": false, "nearest_neighbours_Å": {"Ni–Pt": 2.53, "Pt–Pt": 2.69, "La–Ni": 3.11, "La–Pt": 3.11}, "neighbours": {"La1": "6 Ni at 3.11 Å and 12 Pt at 3.35 Å", "La2": "18 Pt (6 at 3.11 and 12 at 3.50 Å)", "Ni": "6 Pt at 2.53 Å, 3 La at 3.11 Å and 3 Ni at 3.11 Å", "Pt1": "9 Pt (6 at 2.73 and 3 at 3.11 Å) and 3 La at 3.11 Å", "Pt2": "2 Ni at 2.53 Å, 6 Pt (4 at 2.69 and 2 at 2.73 Å) and 4 La (2 at 3.35 and 2 at 3.50 Å)"}, "lowest_mixture_of_other_formulas": [{"formula": "La3Ni2Pt13", "space_group": "P6/mmm", "share_of_atoms": 0.75, "formation_energy_eV_per_atom": -0.793, "structure_is_by_analogy": true}, {"formula": "LaNi2Pt3", "space_group": "P6/mmm", "share_of_atoms": 0.25, "formation_energy_eV_per_atom": -0.709, "structure_is_from": "OQMD"}], "energy_above_that_mixture_meV_per_atom": -3}, "structure": {"cell": {"a": 5.387, "c": 8.477}, "sites": [["La", "1a", 0, 0, 0], ["La", "1b", 0, 0, 0.5], ["Ni", "2c", "1/3", "2/3", 0], ["Pt", "2d", "1/3", "2/3", 0.5], ["Pt", "6i", 0.5, 0, 0.2354]], "relaxed_in": "r²SCAN", "before_relaxation": {"source": "a guess, made by putting other elements into another crystal's structure, and relaxing or resizing it with learned potentials", "space_group": "P6/mmm", "cell": {"a": 5.395, "c": 8.472}, "sites": [["La", "1a", 0, 0, 0], ["La", "1b", 0, 0, 0.5], ["Ni", "2c", "1/3", "2/3", 0], ["Pt", "2d", "1/3", "2/3", 0.5], ["Pt", "6i", 0.5, 0, 0.2348]]}}, "notes_on_the_results": {"notes": ["The relaxed crystal is itself among the listed phases, one built by analogy with a form of LaPt₄B.", "The magnetic order is undecided, since the lowest states are too close to rank with confidence. DFT often gives a metal weak moments that the real one lacks, so this one's may not be real.", "Its bands and formation energy have no values with spin–orbit coupling, since the further runs for that didn't find the crystal's magnetic state again. Those runs have no gap, with the coupling or without it."]}, "run_times": {"relaxation_and_ground_state": ["The learned potential PET-OMat, first guess at the structure, which DFT may not use (12 atoms): 9 s on 4 vCPUs (Intel Xeon).", "r²SCAN single point, 7 runs (12 atoms): from 20 s (245 k-points, light settings) to 1.8 min (245 k-points, spin-polarised, light settings) on 4 vCPUs (Intel Xeon), summing to 5.6 min.", "r²SCAN single point, 6 runs (spin-polarised): from 10 s (12 atoms, 486 k-points) to 34 s (24 atoms, 144 k-points, light settings) on 16 vCPUs, summing to 2.1 min.", "r²SCAN relaxation, 3 runs (spin-polarised): from 9 s (12 atoms, 245 k-points, 5 steps) to 33 s (24 atoms, 147 k-points, 5 steps) on 16 vCPUs (AMD EPYC), summing to 59 s.", "r²SCAN single point, 2 runs (24 atoms, 120 k-points, spin-polarised, light settings): 54 to 78 s each on 16 vCPUs (AMD EPYC).", "r²SCAN single point with band energies (12 atoms, 486 k-points, bands at 95 k-points, spin-polarised): 14 s on 16 vCPUs (AMD EPYC).", "r²SCAN single point with density of states, 2 runs (12 atoms, 144 k-points, 1,152-point k-mesh for the density of states, spin-polarised): 14 to 17 s each on 16 vCPUs (AMD EPYC).", "r²SCAN+SOC single point with density of states (12 atoms, 144 k-points, 1,152-point k-mesh for the density of states): 34 s on 16 vCPUs (AMD EPYC).", "Together these used 2.2 vCPU-hours."]}}